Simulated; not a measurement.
{"formula": "HfTiO4", "space_group": "I4_1/a", "property": "surface energy and band edges", "of": {"face": "(1 1 2)", "termination": "O, with 2 O at 1.04 Å beneath it as cut"}, "method": {"name": "r²SCAN on a slab, with HSE06 for the band edges that are marked so", "program": "dft", "known_error": "In our tests on ten faces, ionisation energies were on average 0.4 eV off in HSE06 and 0.8 in r²SCAN, and up to 1.1 and 1.7 too low (MgO), and seven faces' affinities 0.3 and 0.4 eV off on average, and up to 0.9 and 1.2; the surface energy is untested."}, "notes": ["The band edges are the crystal's own, and leave out the face's states in the gap.", "The cut isn't flat, but goes round some atoms.", "The cut breaks 18.2 Hf–O (2.13 to 2.25 Å) bonds per nm², for the two new faces together.", "The slab is bare and stoichiometric. A learned potential (PET-OMat) chose its cut and starting positions, from which r²SCAN relaxed it, with its middle held. A reconstruction may have been missed.", "The values leave out spin–orbit coupling.", "The remaining notes are on the crystal's structure and ground state.", "In a wide-gap oxide of Ti, V, Nb, Ta, Mo or W, the gap in r²SCAN is typically 0 to 15% below the measured edge of absorption, by our tests."], "caution": "Some of these results are doubtful; see the notes after them.", "values": {"surface_energy_J_per_m2": 1.36, "ionisation_energy_eV": 7.19, "electron_affinity_eV": 3.49, "ionisation_energy_hse06_eV": 7.89, "electron_affinity_hse06_eV": 2.93, "gap_at_face_eV": 3.46, "filled_surface_states_above_valence_top_eV": 0.24, "tensile_surface_stress_averaged_over_directions_N_per_m": 5.6, "outer_atoms_move_out_from_slab_middle_A": {"O": -0.52}}, "structure": {"origin_choice": 2, "cell": {"a": 4.944, "c": 10.421}, "sites": [["Hf", "4a", 0, 0.25, 0.125], ["Ti", "4b", 0, 0.25, 0.625], ["O", "16f", 0.1862, 0.0172, 0.2885]], "relaxed_in": "r²SCAN", "starting_structure": "a calculated one from the Alexandria database", "slab": {"atoms": 72, "thickness_A": 17.4, "surface_cell": {"a": 6.27, "b": 6.99, "gamma": 90.0}}}, "ground_state": {"method": "r²SCAN", "program": "dft", "energy_above_hull_meV_per_atom": 19, "magnetic_order": "none"}, "notes_on_the_results": {"notes": ["Relaxing moves O atoms by up to 2.3 Å, so the values are of a face that has rearranged, and may no longer end as it was cut."]}, "run_times": {"this_property": ["The learned potential PET-OMat, first guess at the structure, which DFT may not use (12 atoms): 11 s on 4 vCPUs (Intel Xeon).", "The learned potential PET-OMat, screening and relaxations of candidate slabs, 3 runs (at most 128 atoms): from 1.7 min (1 face) to 11 min (13 faces) on 16 vCPUs (AMD EPYC), summing to 15 min.", "r²SCAN relaxation in a fixed cell, 6 runs (cell with vacuum): from 13 s (24 atoms, 16 k-points, 6 steps) to 54 s (60 atoms, 12 k-points, 9 steps) on 16 vCPUs (AMD EPYC), summing to 3.1 min.", "r²SCAN single point, 7 runs: from 7 s (12 atoms, 5×5×5 k-mesh) to 30 s (48 atoms, 4 k-points, cell with vacuum) on 4 vCPUs (AMD EPYC), summing to 2.1 min.", "r²SCAN single point, 5 runs (cell with vacuum): from 11 s (36 atoms, 25 k-points) to 34 s (60 atoms, 20 k-points) on 16 vCPUs (AMD EPYC), summing to 1.8 min.", "r²SCAN single point with band energies, 3 runs (cell with vacuum): from 35 s (36 atoms, 25 k-points, bands at 38 k-points) to 60 s (72 atoms, 12 k-points, bands at 20 k-points) on 16 vCPUs (AMD EPYC), summing to 2.5 min.", "r²SCAN single point with band energies, 2 runs (12 atoms, bands at 1 k-point): 7 s (75 k-points) and 9 s (4×4×4 k-mesh) on 4 vCPUs (AMD EPYC).", "HSE06 single point with band energies (12 atoms, 4×4×4 k-mesh, bands at 3 k-points): 16 s on 16 vCPUs (AMD EPYC).", "HSE06 single point, 3 runs (cell with vacuum): from 1.9 min (24 atoms, 9 k-points) to 14 min (48 atoms, 4 k-points) on 16 vCPUs (AMD EPYC), summing to 20 min.", "Together these used 11 vCPU-hours.", "These runs were for 3 cuts of its faces together."]}}